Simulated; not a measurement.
{"formula": "TiNi", "space_group": "I4/mmm", "property": "orbital make-up of the electronic states", "method": {"name": "r²SCAN, with Löwdin's projections of the states", "program": "our DFT code", "known_error": "In our tests on 61 crystals, our DFT code and VASP agreed within 0.05 eV on a centre and 1 point on a share nine times in ten, but another choice of orbitals often changes a share by 10 to 60% of itself, and typically moves a centre by 0.1 eV, or by 0.3 for an early metal's d and 0.7 for a metal's p."}, "notes": ["Our DFT code projects the states on free atoms' orbitals, made orthogonal by Löwdin's method, and our own script averages over energy, so counts and shares are approximate.", "A shell's centre is the mean energy of the middle 80% of its filled states, over all its element's atoms, and its marks are the means around their 10% and 90% points. Its count includes its share of the bonds, so a formally empty shell has one too.", "Energies are from the Fermi level, and states are counted down to −12 eV, or −17 for Ti 3d. A shell may have gaps between its marks, so its centre is a mean and needn't be a level. Weight in a distant band can pull a mark far out, and the centre too.", "Densities of states are of both spins, and are converged to about 5%, except beside narrow peaks and in dips. Those at the Fermi level are averaged over about 0.1 eV, so beside a steep edge they take in its tail.", "The rest of the states lies in shells that aren't named, such as most elements' outer s, or in no orbital, as between the atoms. Most metals' empty p shells aren't projected on, so their neighbours' counts and shares take in part of that weight.", "The remaining notes are on the crystal's structure and ground state.", "r²SCAN can give a metal moments that are too large, or that the real one lacks, and can choose the wrong order."], "caution": "The crystal's structure or ground state is in some doubt; see the notes after the results.", "values": {"filled_shells": {"Ti 3d": {"electrons_per_atom": 3.0, "centre_eV": -2.16, "lower_mark_eV": -4.1, "upper_mark_eV": -0.3}, "Ni 3d": {"electrons_per_atom": 8.8, "centre_eV": -2.45, "lower_mark_eV": -3.6, "upper_mark_eV": -1.2}}, "states_at_the_fermi_level_per_eV_per_atom": 1.02, "mean_states_per_eV_per_atom_in_ranges_from_the_fermi_level": {"−1.5 to 0 eV": 0.83, "−0.3 to 0 eV": 1.01, "0 to 0.3 eV": 0.94, "0 to 1.5 eV": 1.14}, "shares_at_the_fermi_level_percent": {"Ti 3d": 57, "Ni 3d": 27, "the rest": 16}, "states_at_the_fermi_level_per_eV_per_atom_of_its_element": {"Ti 3d": 1.17, "Ni 3d": 0.55}}, "structure": {"cell": {"a": 6.094, "c": 11.546}, "sites": [["Ti", "2a", 0, 0, 0], ["Ti", "2b", 0, 0, 0.5], ["Ti", "4c", 0, 0.5, 0], ["Ti", "4d", 0, 0.5, 0.25], ["Ti", "4e", 0, 0, 0.229], ["Ni", "16m", 0.2231, 0.2231, 0.3695]], "relaxed_in": "r²SCAN", "starting_structure": "a calculated one from the Materials Project"}, "ground_state": {"method": "r²SCAN", "program": "our DFT code", "energy_above_hull_meV_per_atom": 47, "magnetic_order": "antiferromagnetic"}, "notes_on_the_results": {"notes": ["Within 1.5 eV of the Fermi level the density of states, per eV and atom and averaged over about 0.1 eV, is highest (1.31) at +1.45 eV. Within 1.5 eV of the Fermi level it is lowest (0.46) at −1.15 eV.", "The remaining notes are on the crystal's structure and ground state.", "The crystal lies 47 meV per atom above another structure of this formula, one from the Materials Project in space group P2_1/m."]}, "run_times": {"this_property": ["Our DFT code, r²SCAN single point with density of states (32 atoms, 108 k-points, 726-point k-mesh for the density of states, spin-polarised): 2.9 min on 16 vCPUs (AMD EPYC)."]}}